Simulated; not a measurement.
{"material": "amorphous Al₀.₈Lu₀.₂O₁.₅ on GaN", "family": "amorphous insulators on GaN and silicon carbide", "design": {"channel": "GaN", "host": "Al", "guest": "Lu", "share": 0.2, "nitrogen": 0}, "what": "one cell of amorphous Al₀.₈Lu₀.₂O₁.₅", "formula": "Al37Lu9O69", "method": "Quenched from the melt with the learned potential PET-MAD, which also gave the vibrations, and relaxed with its cell in r²SCAN (our DFT code). The gap with vibrations is from one snapshot, so its difference from the gap at rest is noisy. A gap is at Γ. It passes over one filled level for every 20 anions, and up to as many empty ones that are spread over fewer than ten atoms. Our DFT code is version 0.2.0, and VASP is version 6.6.1, in our patched build r10. PET-MAD gives forces in two ways, as the gradient of its energy and by a quicker direct prediction, which needn't agree with it. This cell was quenched with the gradient, and the glasses in the method's own check against measurements with the direct forces. The optical permittivity is from r²SCAN in VASP.", "check_against_measurements": {"summary": "Barriers for holes were compared with 18 photoemission values from three groups, mostly of simple oxides on GaN. A change of insulator within one group's values was 0.63 eV off, against 1.03 eV for predicting no change, but among the metal oxides alone it was hardly better than predicting no change. Barriers for electrons failed the same check (1.6 eV off, no better than no change), and oxynitrides, the interface's own dipole and the other properties are unchecked.", "properties": {"barrier for holes": {"bar": "missed, with an error in a change of 0.63 eV, where 0.5 was allowed and predicting no change gives 1.03", "least_change_taken_as_resolved": "0.65 eV"}}, "failed": {"barrier for electrons": "an error in a change of 1.63 eV, against a bar of 0.50 and 1.60 for predicting no change"}}, "known_limit": "Against 12 measured cases on GaN and SiC, ten of this method's conduction edges were within about 0.8 eV, as often high as low. MgO's was about 3 eV too low, and that of an oxide of Al and Ti 1.5 eV too high. So a change in the barrier for electrons between insulators was no better than predicting none.", "caveats": ["By our own rule, a cell is partly crystallised if its cations' strongest Bragg peak is over half a perfect crystal's. Glassy ones have 0.15 to 0.4 of it, and some lie between.", "The hybrid's gaps of these glasses can miss those of real films by about 2 eV either way. Silica's is 9.9 eV against a measured 8.9 (Afanas'ev and Stesmans, 2000), and MgO's barriers on GaN are 2.3 eV for holes and 0.1 for electrons, against a measured 1.2 and 2.8 (Supardan and colleagues, 2019)."], "quench_ps": 13.8, "partly_crystallised": false, "density_g_cm3": 4.64, "optical_permittivity_zz": 2.966, "gap_ev": {"r2scan": 4.534, "hse06": 5.624, "dielectric_dependent_pbe0": 7.24, "dielectric_dependent_pbe0_with_vibrations": 6.879}, "cations": {"Al": {"anions_around": 4.459, "median_bond_angstrom": 1.805}, "Lu": {"anions_around": 6.556, "median_bond_angstrom": 2.286}}, "largest_force_left_ev_angstrom": 0.018, "structure_from_learned_potential": {"lattice_angstrom": [[10.997, 0.0, 0.0], [0.0, 10.997, 0.0], [0.0, 0.0, 10.997]], "sites_fractional": [["O", 0.4824, 0.0537, 0.3834], ["O", 0.1225, 0.4468, 0.276], ["O", 0.7548, 0.4521, 0.5463], ["O", 0.1165, 0.0339, 0.0316], ["Al", 0.8388, 0.5507, 0.4543], ["O", 0.448, 0.0738, 0.8238], ["O", 0.4952, 0.5707, 0.3088], ["Al", 0.2652, 0.9246, 0.5243], ["Al", 0.6382, 0.3395, 0.9188], ["Al", 0.3161, 0.781, 0.3249], ["O", 0.9778, 0.5935, 0.1454], ["Al", 0.0006, 0.3168, 0.4506], ["Al", 0.1335, 0.5655, 0.3886], ["O", 0.1649, 0.3613, 0.6626], ["Al", 0.9895, 0.9554, 0.1056], ["O", 0.7311, 0.5623, 0.3396], ["Al", 0.422, 0.1689, 0.9528], ["Al", 0.8645, 0.3099, 0.9736], ["Al", 0.3242, 0.442, 0.6374], ["Al", 0.9275, 0.6015, 0.7733], ["O", 0.766, 0.5981, 0.7484], ["O", 0.4996, 0.2865, 0.8672], ["O", 0.9574, 0.9122, 0.9474], ["O", 0.7072, 0.7446, 0.9344], ["Al", 0.194, 0.7613, 0.7495], ["Al", 0.9566, 0.1868, 0.2003], ["O", 0.7291, 0.2173, 0.9795], ["O", 0.7156, 0.0605, 0.3397], ["O", 0.387, 0.9728, 0.6167], ["O", 0.5753, 0.2985, 0.3071], ["O", 0.1108, 0.2578, 0.1577], ["Al", 0.0688, 0.6459, 0.0053], ["O", 0.2135, 0.8946, 0.3689], ["Lu", 0.5885, 0.4352, 0.4471], ["Lu", 0.8299, 0.1145, 0.5061], ["O", 0.6206, 0.9499, 0.0818], ["Al", 0.5199, 0.5563, 0.0517], ["Al", 0.0802, 0.4957, 0.6229], ["O", 0.7474, 0.9791, 0.8829], ["O", 0.9894, 0.2478, 0.8914], ["O", 0.3444, 0.0347, 0.0398], ["O", 0.9514, 0.4537, 0.7242], ["O", 0.6688, 0.0218, 0.6243], ["O", 0.7692, 0.447, 0.9374], ["Al", 0.5995, 0.1625, 0.3826], ["Lu", 0.9862, 0.809, 0.5369], ["O", 0.436, 0.7733, 0.9487], ["O", 0.2552, 0.6362, 0.3031], ["O", 0.0961, 0.7883, 0.1113], ["O", 0.5426, 0.5659, 0.8929], ["Lu", 0.1699, 0.3537, 0.8679], ["Al", 0.2229, 0.2161, 0.5864], ["Al", 0.7018, 0.5875, 0.8923], ["Lu", 0.5502, 0.916, 0.5048], ["O", 0.3756, 0.2854, 0.6012], ["Lu", 0.2654, 0.8584, 0.0181], ["O", 0.2104, 0.5388, 0.5316], ["O", 0.3893, 0.7842, 0.4715], ["O", 0.7044, 0.3074, 0.7549], ["O", 0.196, 0.0734, 0.4991], ["Al", 0.992, 0.7302, 0.2234], ["Al", 0.6249, 0.6673, 0.2814], ["O", 0.0297, 0.6952, 0.376], ["Al", 0.1696, 0.0473, 0.3406], ["O", 0.1582, 0.2826, 0.4364], ["O", 0.3107, 0.4852, 0.7978], ["O", 0.9224, 0.2695, 0.5814], ["O", 0.5841, 0.7449, 0.6102], ["O", 0.6424, 0.2336, 0.5177], ["O", 0.0381, 0.0426, 0.2525], ["O", 0.8684, 0.0768, 0.1087], ["O", 0.8777, 0.9319, 0.4464], ["O", 0.0579, 0.6527, 0.6907], ["Al", 0.5794, 0.8047, 0.0166], ["Al", 0.213, 0.3022, 0.2812], ["Al", 0.4362, 0.6799, 0.5929], ["Al", 0.3183, 0.0169, 0.7561], ["O", 0.2784, 0.2432, 0.9792], ["O", 0.3457, 0.7045, 0.7219], ["Al", 0.3662, 0.627, 0.8735], ["Al", 0.8224, 0.3655, 0.6648], ["O", 0.2185, 0.9106, 0.8257], ["Al", 0.7319, 0.0609, 0.0205], ["O", 0.5995, 0.6785, 0.1229], ["Al", 0.8414, 0.8225, 0.8948], ["O", 0.9183, 0.0434, 0.6847], ["O", 0.3531, 0.3757, 0.237], ["O", 0.1618, 0.8408, 0.6095], ["Al", 0.4964, 0.3171, 0.1738], ["Lu", 0.4646, 0.0125, 0.1919], ["O", 0.2724, 0.1375, 0.2516], ["Al", 0.218, 0.1409, 0.0898], ["O", 0.8241, 0.8247, 0.725], ["O", 0.096, 0.4811, 0.9945], ["Lu", 0.542, 0.201, 0.693], ["O", 0.9167, 0.2302, 0.3507], ["O", 0.2062, 0.1354, 0.7337], ["O", 0.381, 0.8376, 0.1943], ["O", 0.2003, 0.69, 0.9057], ["Al", 0.0323, 0.4366, 0.1388], ["O", 0.3647, 0.5677, 0.0717], ["O", 0.9909, 0.4819, 0.4725], ["O", 0.5022, 0.1813, 0.0971], ["Al", 0.7318, 0.7151, 0.6481], ["Al", 0.7827, 0.9135, 0.3166], ["Al", 0.3563, 0.5383, 0.2287], ["O", 0.9068, 0.334, 0.1255], ["O", 0.8835, 0.8484, 0.205], ["O", 0.4551, 0.5218, 0.5725], ["Lu", 0.045, 0.0636, 0.8388], ["O", 0.652, 0.8159, 0.3433], ["O", 0.8375, 0.6853, 0.5351], ["O", 0.5736, 0.4108, 0.0734], ["O", 0.9374, 0.6785, 0.9095], ["Al", 0.78, 0.983, 0.7298]]}, "structure_after_r2scan": {"lattice_angstrom": [[10.775, 0.173, 0.043], [0.173, 11.006, -0.16], [0.043, -0.16, 11.102]], "sites_fractional": [["O", 0.478, 0.0552, 0.3891], ["O", 0.1295, 0.4504, 0.2759], ["O", 0.7591, 0.4556, 0.5455], ["O", 0.1151, 0.0335, 0.0327], ["Al", 0.8414, 0.5542, 0.455], ["O", 0.4521, 0.069, 0.82], ["O", 0.4961, 0.5672, 0.3048], ["Al", 0.2601, 0.9218, 0.5216], ["Al", 0.6369, 0.3447, 0.9137], ["Al", 0.3186, 0.7811, 0.3199], ["O", 0.9839, 0.5965, 0.1475], ["Al", 0.9993, 0.3162, 0.4537], ["Al", 0.1335, 0.5689, 0.3914], ["O", 0.1671, 0.3618, 0.6566], ["Al", 0.9854, 0.9594, 0.1074], ["O", 0.7341, 0.5596, 0.34], ["Al", 0.4267, 0.1626, 0.9519], ["Al", 0.8662, 0.3137, 0.9762], ["Al", 0.3274, 0.4405, 0.6316], ["Al", 0.9297, 0.6022, 0.7793], ["O", 0.7654, 0.5976, 0.752], ["O", 0.4985, 0.2819, 0.8691], ["O", 0.9563, 0.9128, 0.9492], ["O", 0.7022, 0.7474, 0.9336], ["Al", 0.1925, 0.7618, 0.748], ["Al", 0.9504, 0.1933, 0.2022], ["O", 0.7323, 0.2224, 0.9723], ["O", 0.7134, 0.0591, 0.3393], ["O", 0.3835, 0.9701, 0.6133], ["O", 0.5795, 0.2925, 0.3039], ["O", 0.1103, 0.2597, 0.1602], ["Al", 0.0715, 0.6443, 0.0074], ["O", 0.2133, 0.8978, 0.3655], ["Lu", 0.5959, 0.4346, 0.4404], ["Lu", 0.8276, 0.1161, 0.5064], ["O", 0.6222, 0.9465, 0.0861], ["Al", 0.5148, 0.5545, 0.0531], ["Al", 0.0825, 0.4988, 0.6223], ["O", 0.742, 0.9848, 0.8853], ["O", 0.994, 0.2485, 0.893], ["O", 0.3489, 0.0329, 0.0379], ["O", 0.9555, 0.4556, 0.7239], ["O", 0.6659, 0.0254, 0.6265], ["O", 0.7719, 0.4495, 0.9374], ["Al", 0.5947, 0.162, 0.3854], ["Lu", 0.9746, 0.8178, 0.5522], ["O", 0.4356, 0.766, 0.9494], ["O", 0.2542, 0.6388, 0.3065], ["O", 0.1008, 0.7877, 0.1138], ["O", 0.5417, 0.5572, 0.8942], ["Lu", 0.1751, 0.3484, 0.8615], ["Al", 0.2235, 0.2144, 0.5856], ["Al", 0.7022, 0.5893, 0.896], ["Lu", 0.5499, 0.9153, 0.5049], ["O", 0.3788, 0.2809, 0.5976], ["Lu", 0.2635, 0.8584, 0.0165], ["O", 0.2141, 0.5395, 0.5312], ["O", 0.3888, 0.7826, 0.4673], ["O", 0.7011, 0.3158, 0.7512], ["O", 0.1888, 0.073, 0.5016], ["Al", 0.9975, 0.7335, 0.2276], ["Al", 0.6256, 0.6629, 0.2785], ["O", 0.024, 0.6971, 0.3808], ["Al", 0.1672, 0.0516, 0.3418], ["O", 0.1596, 0.2788, 0.4317], ["O", 0.3131, 0.4843, 0.7909], ["O", 0.9251, 0.2669, 0.5841], ["O", 0.5804, 0.7457, 0.6088], ["O", 0.6448, 0.2354, 0.5165], ["O", 0.0354, 0.0487, 0.2522], ["O", 0.8613, 0.0836, 0.1113], ["O", 0.8733, 0.9306, 0.445], ["O", 0.0579, 0.655, 0.6948], ["Al", 0.5753, 0.8031, 0.0243], ["Al", 0.2159, 0.3013, 0.2807], ["Al", 0.4341, 0.6784, 0.5859], ["Al", 0.3196, 0.0158, 0.7545], ["O", 0.2792, 0.2403, 0.9808], ["O", 0.3476, 0.7034, 0.7187], ["Al", 0.3692, 0.6255, 0.8642], ["Al", 0.8233, 0.3716, 0.6659], ["O", 0.2175, 0.9133, 0.8235], ["Al", 0.7212, 0.0701, 0.0239], ["O", 0.6023, 0.6731, 0.1211], ["Al", 0.8363, 0.8269, 0.8992], ["O", 0.9195, 0.0318, 0.6836], ["O", 0.3576, 0.3691, 0.2341], ["O", 0.1602, 0.8388, 0.6087], ["Al", 0.5054, 0.3115, 0.1691], ["Lu", 0.4617, 0.0138, 0.1966], ["O", 0.2742, 0.1334, 0.2496], ["Al", 0.2172, 0.1407, 0.0882], ["O", 0.8198, 0.8237, 0.7293], ["O", 0.0987, 0.4779, 0.9927], ["Lu", 0.5432, 0.2019, 0.6923], ["O", 0.9093, 0.238, 0.3528], ["O", 0.2073, 0.1397, 0.7351], ["O", 0.3857, 0.8376, 0.1919], ["O", 0.2001, 0.691, 0.9023], ["Al", 0.0372, 0.4369, 0.1387], ["O", 0.358, 0.566, 0.0784], ["O", 0.9943, 0.4819, 0.4746], ["O", 0.5181, 0.1724, 0.0916], ["Al", 0.7275, 0.7121, 0.6543], ["Al", 0.7799, 0.9114, 0.3153], ["Al", 0.352, 0.532, 0.2305], ["O", 0.9052, 0.3406, 0.1274], ["O", 0.8852, 0.852, 0.203], ["O", 0.4587, 0.519, 0.5671], ["Lu", 0.0448, 0.0613, 0.8408], ["O", 0.651, 0.8128, 0.3409], ["O", 0.834, 0.6874, 0.5391], ["O", 0.5738, 0.4086, 0.0715], ["O", 0.9353, 0.6791, 0.9154], ["Al", 0.7757, 0.9839, 0.7333]]}, "run_times": ["r²SCAN and HSE06 on the channel's crystal in our DFT code (4 atoms): 11 s on 16 vCPUs (Intel Xeon).", "melt and quench of the insulator on the channel with PET-MAD, 10 runs (302 atoms): 816 to 1,777 s each on 16 vCPUs (AMD EPYC, Intel Xeon).", "r²SCAN relaxation of the stack in our DFT code, 10 runs (392 atoms): 327 to 624 s each on 16 vCPUs (AMD EPYC, Intel Xeon).", "melt, quench and vibrations of the glass with PET-MAD, on its energy's gradient, 6 runs (115 atoms): 3,887 to 4,027 s each on 4 vCPUs (AMD EPYC).", "r²SCAN relaxation of the glass in our DFT code, 6 runs (115 atoms): 118 to 233 s each on 16 vCPUs (AMD EPYC, Intel Xeon).", "levels of the glass in our DFT code, once with HSE06 and twice with dielectric-dependent PBE0, 6 runs (115 atoms): 235 to 729 s each on 16 vCPUs (AMD EPYC, Intel Xeon)."]}